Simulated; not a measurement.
{"formula": "Mg3Pt4Si2", "space_group": "C2/m", "property": "plasma frequency and Fermi velocity", "method": {"name": "r²SCAN", "program": "The DFT code and BoltzTraP2 26.3.1", "known_error": "In our tests on 28 metals, its plasma frequencies missed the measured ones by 13% in the median and were mostly too high, most of all in the magnets Fe and FeSn, at 1.7 and 2.6 times the measured."}, "notes": ["BoltzTraP2 interpolated the bands from 1139 irreducible k-points. The sums over the Fermi surface are at 300 K, without spin–orbit coupling. The plasma frequency is Drude's, unscreened. All electrons are taken to have one mean free path λ, which isn't calculated. Correlations that make electrons heavier are left out."], "structure": {"cell": {"a": 9.71, "b": 4.219, "c": 8.117, "beta": 119.19}, "sites": [["Mg", "2a", 0, 0, 0], ["Mg", "4i", 0.3564, 0, 0.3107], ["Pt", "4i", 0.0744, 0, 0.3896], ["Pt", "4i", 0.274, 0, 0.9115], ["Si", "4i", 0.3367, 0, 0.6697]], "relaxed_in": "r²SCAN", "starting_structure": "a calculated one from the Alexandria database"}, "values": {"plasma_frequency_eV": 5.44, "rms_fermi_velocity_1e5_m_per_s": 8.31, "resistivity_times_mean_free_path_1e-16_ohm_m2": 14.4, "lowest_plasma_frequency_eV": 4.4, "highest_plasma_frequency_eV": 6.47, "resistivity_times_mean_free_path_along_best_axis_1e-16_ohm_m2": 10.1, "resistivity_times_mean_free_path_along_worst_axis_1e-16_ohm_m2": 21.0}, "ground_state": {"method": "r²SCAN", "program": "dft", "energy_above_hull_meV_per_atom": 78, "magnetic_order": "none"}, "notes_on_the_results": {"notes": ["The plasma frequency is 6.47 eV along b, 5.25 at 19° from the normal to the ab plane and 4.40 at 19° from a, with a root mean square of 5.44. On their own k-mesh, these sums have 0.26 states per eV and atom at the Fermi level.", "The resistivity times λ is 10.1 × 10⁻¹⁶ Ω m² along b, 16.4 at 15° from [101] and 21.0 at 3° from [10−1], with a harmonic mean of 14.4."]}, "run_times": {"this_property": ["r²SCAN single point with band energies, 5 runs (9 atoms, 320 k-points): from 9 s (bands at 148 k-points) to 18 s (bands at 1,139 k-points) on 16 vCPUs (AMD EPYC), summing to 65 s.", "BoltzTraP2, band interpolation and Boltzmann transport, 3 runs (9 atoms): from 9 s (5 bands, 148 irreducible k-points) to 13 s (6 bands, 1,139 irreducible k-points) on 4 vCPUs (AMD EPYC), summing to 34 s.", "Together these used 20 vCPU-minutes."]}}